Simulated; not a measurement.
{"formula": "HfZrO4", "space_group": "P2_1/c", "property": "surface energy and band edges", "of": {"face": "(1 0 0)", "terminations": ["O, with Zr at 0.83 Å beneath it as cut", "O, with Hf at 0.81 Å beneath it as cut"]}, "method": {"name": "r²SCAN on a slab, with HSE06 for the band edges that are marked so", "program": "dft", "known_error": "In our tests on ten faces, ionisation energies were on average 0.4 eV off in HSE06 and 0.8 in r²SCAN, and up to 1.1 and 1.7 too low (MgO), and seven faces' affinities 0.3 and 0.4 eV off on average, and up to 0.9 and 1.2; the surface energy is untested."}, "notes": ["The band edges are the crystal's own, and leave out the face's states in the gap, which either side may hold.", "The cut breaks 7.1 Hf–O (2.09 Å) and 7.1 Zr–O (2.11 Å) bonds per nm², for the two new faces together.", "The slab's two sides differ, so its energy and stress are their means, and any pair of numbers is in the order of the terminations.", "The slab is bare and stoichiometric. A learned potential (PET-OMat) chose its cut and starting positions, from which r²SCAN relaxed it, with its middle held. A reconstruction may have been missed.", "The values leave out spin–orbit coupling.", "The remaining notes are on the crystal's structure and ground state.", "The gap in r²SCAN is typically 20 to 30% too narrow, by our tests."], "caution": "Some of these results are doubtful; see the notes after them.", "structure": {"cell": {"a": 5.834, "b": 4.853, "c": 5.833, "beta": 112.55}, "sites": [["Hf", "2a", 0, 0, 0], ["Zr", "2d", 0.5, 0, 0.5], ["O", "4e", 0.151, 0.1963, 0.3452], ["O", "4e", 0.3456, 0.6929, 0.6507]], "relaxed_in": "r²SCAN", "starting_structure": "a calculated one from the Materials Project", "slab": {"atoms": 36, "thickness_A": 16.2, "surface_cell": {"a": 4.85, "b": 5.83, "gamma": 90.0}}}, "values": {"mean_surface_energy_J_per_m2": 1.57, "ionisation_energy_eV": [6.84, 6.92], "electron_affinity_eV": [2.56, 2.64], "ionisation_energy_hse06_eV": [7.58, 7.63], "electron_affinity_hse06_eV": [2.21, 2.26], "filled_surface_states_above_valence_top_eV": 0.21, "mean_tensile_surface_stress_averaged_over_directions_N_per_m": 0.4, "outer_atoms_move_out_from_slab_middle_A": [{"O": -0.08}, {"O": -0.09}]}, "ground_state": {"method": "r²SCAN", "program": "dft", "energy_above_hull_meV_per_atom": 52, "magnetic_order": "none"}, "notes_on_the_results": {"notes": ["Those differ slightly, which adds to the error of any difference between the runs, and can by itself fail a check.", "The surface stress isn't converged with thickness: a thinner slab gives 0.9 N/m.", "The remaining notes are on the crystal's structure and ground state.", "Another structure of this formula, one from the Materials Project in space group I4_1md, lies 14 meV per atom below the crystal."]}, "run_times": {"this_property": ["The learned potential PET-OMat, first guess at the structure, which DFT may not use (12 atoms): 9 s on 4 vCPUs (AMD EPYC).", "The learned potential PET-OMat, screening and relaxations of candidate slabs, 3 runs (at most 128 atoms): from 63 s (1 face) to 6.1 min (13 faces) on 16 vCPUs, summing to 8.8 min.", "r²SCAN relaxation in a fixed cell, 2 runs (36 atoms, 9 k-points, cell with vacuum): 32 s (5 steps) and 50 s (8 steps) on 4 vCPUs (AMD EPYC).", "r²SCAN relaxation in a fixed cell (60 atoms, 9 k-points, cell with vacuum, 8 steps): 25 s on 16 vCPUs (AMD EPYC).", "r²SCAN single point, 6 runs: from 6 s (12 atoms, 100 k-points) to 44 s (36 atoms, 16 k-points, cell with vacuum) on 4 vCPUs, summing to 2.0 min.", "r²SCAN single point (60 atoms, 12 k-points, cell with vacuum): 3 s on one H100 GPU.", "r²SCAN single point with band energies, 3 runs (cell with vacuum): from 37 s (36 atoms, 20 k-points, bands at 28 k-points) to 77 s (60 atoms, 16 k-points, bands at 38 k-points) on 16 vCPUs (AMD EPYC), summing to 2.8 min.", "HSE06 single point with band energies (12 atoms, 36 k-points, bands at 2 k-points): 16 s on 16 vCPUs (AMD EPYC).", "r²SCAN single point with band energies, 2 runs (12 atoms, bands at 1 k-point): 4 s (36 k-points) and 4 s (75 k-points) on 4 vCPUs (AMD EPYC).", "HSE06 single point (36 atoms, 4 k-points, cell with vacuum): 4.4 min on 16 vCPUs (AMD EPYC).", "r²SCAN single point, 3 runs (cell with vacuum): from 17 s (36 atoms, 20 k-points) to 33 s (60 atoms, 16 k-points) on 16 vCPUs (AMD EPYC), summing to 68 s.", "r²SCAN single point, 3 runs (cell with vacuum): from 19 s (24 atoms, 9 k-points) to 34 s (36 atoms, 9 k-points) on 4 vCPUs (AMD EPYC), summing to 78 s.", "r²SCAN relaxation in a fixed cell, 3 runs (cell with vacuum): from 13 s (24 atoms, 12 k-points, 5 steps) to 34 s (60 atoms, 9 k-points, 6 steps) on 16 vCPUs (AMD EPYC), summing to 70 s.", "HSE06 single point, 2 runs (9 k-points, cell with vacuum): 31 s (24 atoms) and 52 s (36 atoms) on 16 vCPUs (AMD EPYC).", "Together these used 5.8 vCPU-hours and 3 s of an H100.", "These runs were for 3 cuts of its faces together."]}}